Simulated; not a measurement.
{"formula": "Pb8O3(B2O5)(BO3)2", "space_group": "Aea2", "property": "orbital make-up of the electronic states", "method": {"name": "r²SCAN, with Löwdin's projections of the states", "program": "our DFT code", "known_error": "In our tests on 61 crystals, our DFT code and VASP agreed within 0.05 eV on a centre and 1 point on a share nine times in ten, but another choice of orbitals often changes a share by 10 to 60% of itself, and typically moves a centre by 0.1 eV, or by 0.3 for an early metal's d and 0.7 for a metal's p."}, "notes": ["Our DFT code projects the states on free atoms' orbitals, made orthogonal by Löwdin's method, and our own script averages over energy, so counts and shares are approximate.", "A shell's centre is the mean energy of the middle 80% of its filled states, over all its element's atoms, and its marks are the means around their 10% and 90% points. Its count includes its share of the bonds, so a formally empty shell has one too.", "What a shell has below the lowest energy that is counted, as in the 2s bands of N, O and F, is left out, so its count can be short.", "Energies are from the valence-band top, and states are counted down to −12 eV, or −17 for Pb 6s. A shell may have gaps between its marks, so its centre is a mean and needn't be a level. Weight in a distant band can pull a mark far out, and the centre too.", "The shares of the highest filled and the lowest empty state are means over any states that are degenerate with them. Those within 0.3 eV can differ, since a flatter band nearby can outweigh that state.", "The rest of the states lies in shells that aren't named, such as most elements' outer s, or in no orbital, as between the atoms.", "These states are calculated without spin–orbit coupling, which would split Pb 6p.", "The remaining notes are on the crystal's structure and ground state.", "The gap in r²SCAN is typically 20 to 30% too narrow, by our tests.", "With spin–orbit coupling a gap in r²SCAN is usually too narrow, so it needn't be nearer the real one than the gap without."], "caution": "The crystal's structure or ground state is in some doubt; see the notes after the results.", "structure": {"cell": {"a": 15.504, "b": 10.908, "c": 10.054}, "sites": [["Pb", "8b", 0.0809, 0.1235, 0], ["Pb", "8b", 0.1178, 0.4528, 0.1994], ["Pb", "8b", 0.124, 0.3038, 0.6953], ["Pb", "8b", 0.1987, 0.1266, 0.3659], ["B", "8b", 0.0093, 0.1129, 0.4587], ["B", "8b", 0.2449, 0.3769, 0.9601], ["O", "4a", 0, 0, 0.3936], ["O", "4a", 0, 0, 0.8788], ["O", "8b", 0.0284, 0.2889, 0.8986], ["O", "8b", 0.0563, 0.12, 0.5729], ["O", "8b", 0.1598, 0.1275, 0.8084], ["O", "8b", 0.2331, 0.4855, 0.0287], ["O", "8b", 0.2389, 0.2685, 0.5265], ["O", "8b", 0.2421, 0.3791, 0.823]], "relaxed_in": "r²SCAN", "starting_structure": "a measured one from the Crystallography Open Database"}, "values": {"filled_shells": {"Pb 6s": {"electrons_per_atom": 1.8, "centre_eV": -5.66, "lower_mark_eV": -7.6, "upper_mark_eV": -0.7}, "Pb 6p": {"electrons_per_atom": 1.1, "centre_eV": -2.72, "lower_mark_eV": -5.6, "upper_mark_eV": -0.7}, "B 2p": {"electrons_per_atom": 1.1, "centre_eV": -4.84, "lower_mark_eV": -7.5, "upper_mark_eV": -3.0}, "O 2p": {"electrons_per_atom": 4.9, "centre_eV": -2.92, "lower_mark_eV": -6.5, "upper_mark_eV": -0.8}}, "shares_within_0.3_eV_of_the_valence_band_top_percent": {"O 2p": 68, "Pb 6s": 19, "Pb 6p": 10, "B 2p": 1, "the rest": 2}, "shares_within_0.3_eV_of_the_conduction_band_bottom_percent": {"Pb 6p": 71, "O 2p": 10, "Pb 6s": 4, "B 2p": 1, "the rest": 13}, "shares_of_the_highest_filled_state_percent": {"O 2p": 67, "Pb 6s": 22, "Pb 6p": 9, "the rest": 1}, "shares_of_the_lowest_empty_state_percent": {"Pb 6p": 73, "O 2p": 8, "Pb 6s": 4, "the rest": 15}}, "ground_state": {"method": "r²SCAN", "program": "our DFT code", "energy_above_hull_meV_per_atom": 0, "magnetic_order": "none"}, "notes_on_the_results": {"notes": ["The remaining notes are on the crystal's structure and ground state.", "The ground state's band edges weren't searched for again with spin–orbit coupling, so its gap with that may be too wide."]}, "run_times": {"this_property": ["Our DFT code, r²SCAN single point with density of states (52 atoms, 48 k-points, 256-point k-mesh for the density of states): 6.5 min on 16 vCPUs (AMD EPYC)."]}}